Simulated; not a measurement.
{"formula": "NiSeO3·2H2O", "space_group": "P2_1/c", "property": "band gap and magnetic moments under pressure", "method": {"name": "r²SCAN+U (U = 2.4 eV on Ni), from cells of slightly less and more volume with the shape and atoms relaxed, at 0 K", "program": "dft", "known_error": "In our tests of r²SCAN on nine mostly stiff crystals without moments, the gap's dE/d ln V was on average 1.0 eV from the measured one and its dE/dP 7 meV per GPa, though a soft crystal's error per GPa can be many times that, and those tests say nothing of a magnet's slopes."}, "notes": ["The remaining notes are on the crystal's structure and ground state.", "In our tests on oxides of divalent Mn or Ni, the gap in r²SCAN with a U was mostly too narrow, by up to 1.8 eV.", "r²SCAN+U can choose the wrong magnetic order, or give one to a crystal that really has none."], "caution": "The crystal's structure or ground state is in some doubt; see the notes after the results.", "values": {"gap_slope_with_pressure_meV_per_GPa": 37.2, "gap_slope_with_log_volume_eV": -1.96, "least_direct_gap_slope_with_log_volume_eV": -1.91, "log_moment_slope_with_log_volume": 0.0, "hydrostatic_bulk_modulus_GPa": 52.7}, "structure": {"cell": {"a": 6.449, "b": 8.712, "c": 9.097, "beta": 125.31}, "sites": [["Ni", "4e", 0.1679, 0.1374, 0.0193], ["H", "4e", 0.0799, 0.1317, 0.6423], ["H", "4e", 0.308, 0.0758, 0.6332], ["H", "4e", 0.3049, -0.0164, 0.2969], ["H", "4e", 0.43, 0.1481, 0.3742], ["Se", "4e", 0.2349, 0.6528, 0.3363], ["O", "4e", 0.0902, 0.6715, 0.7641], ["O", "4e", 0.1402, 0.5935, 0.4692], ["O", "4e", 0.1578, 0.1408, 0.5765], ["O", "4e", 0.4078, 0.0642, 0.292], ["O", "4e", 0.4591, 0.2009, 0.0009]], "relaxed_in": "r²SCAN+U (U = 2.4 eV on Ni)", "starting_structure": "a measured one from the Crystallography Open Database"}, "ground_state": {"method": "r²SCAN+U", "program": "dft", "energy_above_hull_meV_per_atom": 0, "band_gap_eV": 4.33, "magnetic_order": "antiferromagnetic"}, "notes_on_the_results": {"notes": ["With 2% less and more volume (steps of 0.02 in ln V), and the shape and atoms relaxed, in the same magnetic order, the pressure changes by +1.11 and −1.00 GPa, which is a bulk modulus of 52.7 GPa. Each 1% of volume changes a by 0.14%, b by 0.38% and c by 0.35%, and the angles too.", "The r²SCAN+U gap changes by +37 meV when squeezed and by −41 meV when stretched, so dE/d ln V is −1.96 eV and dE/dP is 37.2 meV per GPa.", "The least direct gap changes by +36 meV when squeezed and by −40 meV when stretched, so its dE/d ln V is −1.91 eV and its dE/dP is 36.2 meV per GPa.", "The integral of the spin density's size, which is 0.18 μB per atom, changes by 0.00% when squeezed and by −0.01% when stretched, so d ln m/d ln V is 0.00.", "The remaining notes are on the crystal's structure and ground state.", "In rougher runs, whose k-points may differ, another magnetic order lies only 1.8 meV per Ni above the one that is given, and has a gap in r²SCAN+U that is about 0.4 eV narrower."]}, "run_times": {"this_property": ["r²SCAN+U relaxation in a fixed cell, 7 runs (88 atoms, 54 k-points, spin-polarised): from 84 s (5 steps) to 3.7 min (7 steps) on 16 vCPUs (AMD EPYC), summing to 16 min.", "r²SCAN+U single point with band energies, 3 runs (88 atoms, 54 k-points, bands at 24 k-points, spin-polarised): 73 to 83 s each on 16 vCPUs (AMD EPYC), summing to 4.0 min.", "Together these used 5.3 vCPU-hours."]}}